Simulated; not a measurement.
{"material": "amorphous Al₃₄Ge₃₁Si₃₀Sr₅ oxide", "family": "silicate glasses and oxynitrides", "design": {"base": "Al", "second": "Sr", "second_percent": 5, "third": "Si", "third_percent": 30, "fourth": "Ge", "fourth_percent": 31, "nitrogen": 0}, "nominal_atomic_percent": {"Al": 12.23, "Ge": 11.15, "O": 64.03, "Si": 10.79, "Sr": 1.8}, "method": "One cell of this glass, which learned potentials quenched from the melt and DFT then relaxed. One cell's values scatter about the glass's. Springs kept the hot anions from pairing. So fast a quench leaves more disorder than a real glass has, and the composition may really crystallise or unmix. VASP then calculated the cells in r²SCAN+rVV10 at one k-point, without spin. A cell counts as relaxed if no force is over 0.15 eV/Å. A learned potential proposes how the ions follow a strain or a field, and directions in which it slides are pinned. That can leave one cell's modulus a fifth too high. The moduli are Voigt's averages, an upper bound. Neighbours are counted within 1.32 times the cation's usual distance to its three nearest anions, and their means are over the cations. The mean bond length averages each kind of bond's median. The formation energy is from the elements' crystals and molecules, whose runs had their own cutoff and k-meshes, with no correction. The electrons' responses are plain r²SCAN's. The spectrum is of independent electrons on a finer mesh, with the empty bands raised by HSE06's shift. Tauc's line is fitted where α is 30,000 to 200,000 per cm, and no gap is given where it ends well below the cells' lowest transitions. The index is at 633 nm, from ε∞ in a finite field, with that spectrum's dispersion.", "check_against_measurements": {"summary": "Against measurements on dense films and bulk glasses of oxides and oxynitrides, this method's mean error, and its root-mean-square error in a change, were: density 1% low and 5% (45 cases); Young's modulus 18% low and 21% (29 cases); index 1% high and 3% (34 cases); dielectric constant κ 3% low and 37% (76 cases); Tauc gap 13% low and 23% (31 cases, and 1 with no value). Over amorphous materials of all sorts, they were 1% high and 2% for 50 bond lengths, and 1% high and 13% for 53 coordination numbers. No formation energy or thermal conductivity was compared.", "properties": {"density": {"bar": "met", "least_change_taken_as_resolved": "12%"}, "Young's modulus": {"bar": "missed, with an error in a change of 21% (23% among films), against a bar of 11% and 64% for predicting no change", "least_change_taken_as_resolved": "26%"}, "refractive index": {"bar": "missed, with an error in a change of 4.1% among films, against a bar of 3.5% and 19% for predicting no change", "least_change_taken_as_resolved": "7%"}, "dielectric constant κ": {"bar": "missed, with an error in a change of 37% (45% among films), against a bar of 15% and 90% for predicting no change", "least_change_taken_as_resolved": "57%"}, "Tauc gap": {"bar": "missed, with an error in a change of 23%, against a bar of 9% and 39% for predicting no change", "least_change_taken_as_resolved": "26%"}, "mean bond length": {"bar": "missed, with an error in a change of 2.7% among films, against a bar of 2% and 22% for predicting no change", "least_change_taken_as_resolved": "4%"}, "mean coordination number": {"bar": "missed, with an error in a change of 13% (15% among films), against a bar of 10% and 69% for predicting no change", "least_change_taken_as_resolved": "17%"}}}, "atoms_in_the_cell": {"Al": 12, "Ge": 11, "O": 62, "Si": 10, "Sr": 2}, "density_g_per_cm3": 3.51, "youngs_modulus_gpa": 80.505, "mean_coordination": 4.457, "mean_bond_length_angstrom": 1.82, "formation_energy_ev_per_atom": -2.634, "static_dielectric_constant": 7.433, "refractive_index": 1.665, "tauc_gap_ev": 4.859, "bulk_modulus_gpa": 52.894, "shear_modulus_gpa": 32.297, "electronic_dielectric_constant": 2.726, "hse06_gap_between_levels_at_gamma_ev": 4.429, "failures": [], "structure_from_the_learned_potential": {"cubic_cell_side_angstrom": 10.721, "positions_angstrom": {"Al": [[8.879, 9.281, 2.49], [9.065, 1.53, 1.502], [3.789, 10.492, 2.574], [2.279, 2.203, 8.045], [5.98, 5.497, 4.832], [0.345, 0.782, 6.624], [9.885, 2.57, 4.079], [0.61, 0.296, 3.514], [6.67, 7.878, 3.933], [5.172, 2.774, 3.398], [1.342, 7.599, 0.523], [9.294, 5.994, 3.809]], "Ge": [[8.61, 6.43, 7.578], [10.707, 5.227, 9.805], [9.918, 2.214, 9.43], [6.638, 2.996, 10.58], [5.259, 9.39, 9.343], [9.84, 9.635, 10.318], [6.072, 8.015, 6.924], [0.461, 8.37, 6.502], [7.435, 3.706, 7.751], [1.329, 4.876, 4.349], [4.728, 7.782, 1.353]], "O": [[2.737, 1.981, 9.738], [5.6, 7.501, 5.353], [6.679, 10.38, 8.968], [7.586, 9.329, 3.733], [9.725, 7.315, 6.603], [1.452, 7.73, 2.255], [10.607, 1.023, 4.939], [8.742, 8.896, 0.736], [5.29, 10.095, 3.358], [0.679, 9.03, 10.457], [5.339, 1.907, 10.398], [10.024, 0.753, 10.562], [3.632, 5.97, 7.889], [3.439, 1.012, 1.338], [4.132, 3.664, 2.269], [8.578, 2.795, 2.701], [5.584, 8.134, 10.522], [0.818, 8.825, 4.829], [4.208, 2.145, 4.709], [2.496, 7.214, 9.962], [4.009, 6.176, 1.24], [6.646, 2.411, 6.924], [9.021, 9.324, 8.799], [8.237, 2.267, 0.018], [6.104, 1.571, 2.602], [8.153, 0.237, 2.253], [4.611, 5.822, 3.763], [10.32, 4.309, 4.125], [7.595, 6.389, 4.495], [0.197, 6.196, 0.466], [9.495, 7.643, 3.073], [2.446, 5.193, 5.661], [9.017, 3.127, 8.283], [0.361, 6.473, 4.298], [2.147, 5.095, 2.781], [0.0, 3.513, 10.374], [4.75, 8.665, 7.835], [8.778, 2.648, 5.44], [5.173, 4.807, 6.204], [7.023, 0.774, 4.87], [10.617, 9.667, 2.753], [6.641, 4.123, 1.188], [7.311, 9.235, 6.663], [7.048, 7.082, 8.097], [6.205, 7.526, 2.264], [6.6, 4.13, 9.233], [3.593, 9.026, 1.635], [1.689, 2.937, 4.285], [3.259, 3.424, 7.42], [1.74, 7.639, 7.374], [6.498, 3.997, 3.814], [1.184, 5.355, 8.57], [0.483, 1.802, 8.151], [2.41, 0.461, 3.753], [3.992, 10.448, 9.786], [8.542, 0.655, 7.163], [10.654, 1.639, 2.483], [8.492, 5.321, 2.357], [7.992, 5.017, 6.74], [2.15, 1.278, 6.381], [9.169, 5.869, 9.167], [0.261, 9.914, 7.205]], "Si": [[3.782, 5.234, 2.559], [6.738, 0.196, 3.349], [2.289, 6.617, 8.501], [3.651, 4.813, 6.732], [7.894, 10.074, 7.913], [7.557, 4.038, 2.546], [7.744, 1.598, 6.008], [0.399, 7.995, 3.419], [3.904, 1.165, 10.513], [2.676, 1.779, 4.866]], "Sr": [[7.682, 6.67, 0.38], [1.825, 2.944, 1.476]]}}, "structure_relaxed_by_dft": {"cubic_cell_side_angstrom": 10.674, "positions_angstrom": {"Al": [[8.845, 9.208, 2.468], [9.025, 1.505, 1.469], [3.76, 10.457, 2.583], [2.226, 2.195, 8.025], [5.985, 5.45, 4.826], [0.286, 0.786, 6.615], [9.835, 2.56, 4.041], [0.603, 0.28, 3.512], [6.63, 7.83, 3.921], [5.153, 2.748, 3.371], [1.398, 7.569, 0.539], [9.277, 5.957, 3.788]], "Ge": [[8.587, 6.419, 7.558], [0.023, 5.208, 9.78], [9.794, 2.216, 9.383], [6.567, 3.001, 10.509], [5.22, 9.395, 9.29], [9.802, 9.57, 10.276], [6.031, 7.968, 6.916], [0.485, 8.344, 6.479], [7.327, 3.722, 7.678], [1.341, 4.856, 4.354], [4.705, 7.771, 1.339]], "O": [[2.645, 1.997, 9.731], [5.577, 7.428, 5.346], [6.653, 10.375, 8.916], [7.565, 9.268, 3.722], [9.684, 7.31, 6.566], [1.504, 7.694, 2.273], [10.53, 1.016, 4.922], [8.701, 8.804, 0.726], [5.259, 10.017, 3.36], [0.694, 8.97, 10.407], [5.267, 1.911, 10.337], [9.955, 0.739, 10.528], [3.682, 5.936, 7.863], [3.393, 1.023, 1.357], [4.124, 3.642, 2.244], [8.536, 2.775, 2.656], [5.568, 8.143, 10.47], [0.825, 8.834, 4.806], [4.195, 2.145, 4.699], [2.541, 7.209, 9.913], [4.002, 6.154, 1.227], [6.594, 2.355, 6.901], [8.98, 9.259, 8.754], [8.16, 2.237, 10.661], [6.056, 1.529, 2.566], [8.111, 0.211, 2.217], [4.617, 5.781, 3.758], [10.277, 4.301, 4.086], [7.572, 6.347, 4.46], [0.3, 6.133, 0.509], [9.484, 7.6, 3.075], [2.486, 5.138, 5.657], [8.916, 3.164, 8.241], [0.398, 6.459, 4.334], [2.151, 5.08, 2.782], [10.632, 3.494, 10.339], [4.699, 8.65, 7.793], [8.723, 2.674, 5.4], [5.218, 4.727, 6.211], [7.009, 0.759, 4.834], [10.582, 9.618, 2.709], [6.606, 4.129, 1.163], [7.273, 9.186, 6.629], [7.016, 7.056, 8.105], [6.179, 7.49, 2.249], [6.508, 4.158, 9.176], [3.565, 9.02, 1.596], [1.673, 2.926, 4.275], [3.275, 3.377, 7.433], [1.775, 7.583, 7.311], [6.481, 3.959, 3.79], [1.227, 5.316, 8.536], [0.427, 1.824, 8.112], [2.4, 0.451, 3.764], [3.925, 10.431, 9.718], [8.55, 0.649, 7.11], [10.605, 1.625, 2.477], [8.475, 5.31, 2.318], [7.949, 5.029, 6.687], [2.108, 1.283, 6.37], [9.168, 5.89, 9.15], [0.291, 9.875, 7.214]], "Si": [[3.779, 5.211, 2.547], [6.717, 0.163, 3.322], [2.331, 6.588, 8.46], [3.683, 4.753, 6.731], [7.868, 10.032, 7.869], [7.533, 4.035, 2.517], [7.715, 1.596, 5.97], [0.428, 7.964, 3.414], [3.829, 1.178, 10.479], [2.662, 1.769, 4.864]], "Sr": [[7.574, 6.614, 0.314], [1.776, 2.968, 1.456]]}}, "run_times": ["melt and quench on the learned potential PET-MAD-S 1.6 (with VASP's single points, to correct its pressure), 6 runs (97 to 100 atoms): 6,940 to 15,008 s each on 4 vCPUs (AMD EPYC).", "r²SCAN+rVV10 relaxation in VASP, 6 runs (97 to 100 atoms): 411 to 1,708 s each on 16 vCPUs (AMD EPYC, Intel Xeon).", "r²SCAN response to a field in VASP, 4 runs (97 to 100 atoms): 1,351 to 2,118 s each on 16 vCPUs (AMD EPYC).", "r²SCAN response to a field in VASP (again, by damped steps, as the Born charges had missed their sum rule), 3 runs (98 to 100 atoms): 1,293 to 4,005 s each on 16 vCPUs (AMD EPYC, Intel Xeon).", "r²SCAN+rVV10 force constants in VASP, 4 runs (97 to 100 atoms): 952 to 1,746 s each on 16 vCPUs (AMD EPYC, Intel Xeon).", "r²SCAN+rVV10 elastic constants in VASP, 6 runs (97 to 100 atoms): 1,666 to 2,146 s each on 16 vCPUs (AMD EPYC, Intel Xeon).", "HSE06 levels in VASP, 4 runs (97 to 100 atoms): 167 to 208 s each on 16 vCPUs (AMD EPYC, Intel Xeon).", "r²SCAN optical spectrum in VASP, 4 runs (97 to 100 atoms): 464 to 805 s each on 16 vCPUs (AMD EPYC, Intel Xeon)."]}